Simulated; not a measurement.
{"formula": "Sc4Zn2In5", "space_group": "P2/m", "property": "magnetic ground state among collinear orders", "method": {"name": "r²SCAN", "program": "dft", "known_error": "On metals with no moment on V to Ni or in an f shell in our tests, it told rightly whether a magnet has a net moment or is an antiferromagnet in 4 of 7, gave moments to 7 of 18 that have no magnetic order, and made weak magnets' moments several times too large. Its competing phases and elements may have used any of our builds. Put on one zero, their energies agreed within 0.13 meV per atom in nine of ten, but about one magnetic run in fifty ended in another state."}, "notes": ["The moments are spins alone, and a site's is that within a sphere whose radius is about 0.4 of its atom's shortest bond.", "A label such as Sc1 counts that element's sites, in the structure's order.", "The polarisation is averaged over about 0.1 eV."], "caution": "Some of these results are doubtful; see the notes after them.", "structure": {"cell": {"a": 7.524, "b": 3.382, "c": 9.246, "beta": 93.97}, "sites": [["Sc", "2m", 0.2651, 0, 0.5729], ["Sc", "2m", 0.3089, 0, 0.1385], ["Zn", "2n", 0.4276, 0.5, 0.373], ["In", "1b", 0, 0.5, 0], ["In", "2n", 0.0509, 0.5, 0.3306], ["In", "2n", 0.3465, 0.5, 0.8553]], "relaxed_in": "r²SCAN", "starting_structure": "a calculated one from the Alexandria database"}, "values": {"magnetic_order": "ferromagnetic", "kind_of_order_is_decided_in_this_method": false, "net_moment_μB_per_formula_unit": 0.49, "magnetisation_T": 0.024, "site_moments_μB": {"Sc1": 0.08, "Sc2": 0.07}, "spin_polarisation_at_fermi_level_percent": 5, "list_of_orders": [{"order": "parallel spins", "energy_meV_per_magnetic_atom": -0.4}, {"order": "weak moments", "energy_meV_per_magnetic_atom": 0}, {"order": "no moments", "energy_meV_per_magnetic_atom": 0.8}]}, "ground_state": {"method": "r²SCAN", "program": "dft", "energy_above_hull_meV_per_atom": 37}, "notes_on_the_results": {"notes": ["By their coarse meshes of k-points, the list's energies can be several meV off.", "The magnetic order is undecided, since the lowest states are too close to rank with confidence. One of them has no moments, and the values are for another. DFT often gives a metal weak moments that the real one lacks, so this one's may not be real.", "This is the lowest state found from seven collinear starts. The list's distances and energies, per Sc, are from rougher runs with fewer k-points, on the structure to which parallel spins first relaxed. With the two compared states relaxed and with the full k-points, the best other state, which has no moments, lies 0.8 meV per Sc higher."]}}